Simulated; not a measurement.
{"fragment": "SiH2I", "formula": "SiH2I", "covered_by": "I*, 7 in the cell, or 6.1 a nm²", "face": "NiSi₂(111)", "about": "Part of a network of reactions for the thermal atomic layer deposition of NiSi2 on itself. The slab was cut from the crystal at rev-vdW-DF2's lattice (a = 5.437 Å), and is 10.9 Å thick, with its lowest 50% of atoms held and Si outermost. In rev-vdW-DF2 it had the lowest surface energy of 18 endings of 9 low-index faces that aren't polar, each in its smallest cell, at chemical potentials midway between those of the film's equilibria with its two neighbouring solids. In rev-vdW-DF2's tests of this slab with Cl, CO and an adatom, a finer k-mesh than the energies' moved an energy of adsorption by up to 0.02 eV (2.5%), a wider cell (where the site was the same) by 0.009 eV (1.1%), and more held layers by 0.01 eV (1.2%), where the percentages are of those energies' mean size.", "method": "Plane-wave PAW DFT in our DFT code. rev-vdW-DF2 made the structures and vibrations, from starts that learned potentials proposed, and r²SCAN+rVV10, optB88-vdW and RPBE are single points on those structures. optB88-vdW is close kin to rev-vdW-DF2, so their agreement shows little. RPBE has no dispersion, so it binds large fragments too weakly, to the slab and to each other. A star marks what is adsorbed. Energies are electronic, with no zero-point energy unless they say so. PET-MAD ran with D3 dispersion. The slab is Ni36Si72, with its lowest 54 atoms held, in a cell of 1.15 nm² by 27.5 Å, with a dipole correction. Its k-mesh is 2×2 shifted for structures and 3×3 shifted for energies, which are extrapolated from a Gaussian smearing of 0.2 eV. Each energy had a search for lower electronic states. rev-vdW-DF2's also tested for a magnet, and the other methods have spin only where it found one. In a bond or a structure the slab's atoms are marked (s) and the layer's (l), and z is from the slab's highest atom under the layer alone. Atoms count as bonded within 1.22 times the sum of their covalent radii plus 0.1 Å, and hollows of different stacking aren't told apart. Wavenumbers are with the slab held still, so by the reduced mass the stretch of a bond to one of its atoms is too low, by up to about half where that atom is much the lighter. The layer is held still too, so the stretch of a heavy atom's bond to one of its light atoms can be several times too low. The layer's copies are spectators, and whatever the equation names is added to them. Every structure has that same count, which stay whole on the slab but are arranged anew, and its energy is taken against the layer alone, as its own search arranged it, which needn't be the lowest way. What is added can squeeze the spectators into the rest of a small cell, which can cost more than on a wide face at this coverage. Only a metal atom that is added, bare or in a complex, may bond to spectators, and not if one of its ligands is their like. Any other bond to one counts as another species, and so as another step. Whether such a layer would form, or last at a process's temperature, isn't tested here.", "the_layer_alone_in_rev-vdW-DF2": {"copies_by_their_bonds": {"I to 1 Si": 7}}, "known_errors": ["Against 9 binding energies of H, O and small molecules on Ru, Rh and Ir, derived from measurements, the mean absolute error was 0.33 eV (29% of the mean size) in rev-vdW-DF2, 0.49 (43%) in r²SCAN+rVV10, 0.33 (29%) in optB88-vdW and 0.29 (25%) in RPBE. In rev-vdW-DF2, all of them were too strong. RPBE's error is mostly that of NH₃ and two alkanes, which it binds too weakly or not at all. In rev-vdW-DF2, 7 differences between them of over 0.2 eV (0.61 on average) were 25% off, and 100% had the right sign. So rev-vdW-DF2 missed our pass mark (0.2 eV and 25%, with differences under 50% off and 85% right in sign). Trends between faces are barely tested. No measured case had a halogen, a precursor or a large ligand, or was on Mo or a compound.", "That check is of clean faces. Among spectators only two values were checked, water's binding among O on Ru and CO's barrier to burning among O on Rh (with 0.44 of a layer, against the measured 0.5), and the mean absolute error was 0.18 eV (20% of the mean size) in rev-vdW-DF2, 0.33 (37%) in r²SCAN+rVV10, 0.18 (21%) in optB88-vdW and 0.27 (30%) in RPBE. These are too few for a pass.", "A lower arrangement may exist. A fragment that is no step's reactant has seldom had such a start.", "Of 161 random states and tops on covered faces, a search twice as long from another seed found one lower by over 0.1 eV for 29 (18%), by 1.12 eV at most, and only a higher one for 25. It found one for 1 of the 2 that had none.", "In 14 random cases with no spin in the narrower cells, VASP's r²SCAN+rVV10 gave the saddles' heights over their two ends within 0.008 eV of this program's on average (1.0% of their mean size), and 0.04 eV at worst."], "search": "The learned potential PET-MAD relaxed 65 starts, and then 32 changes to the lowest. Some were set aside, as a spectator rose out of contact with the slab (11 starts); it bonded to a spectator (3 starts). Another learned potential relaxed the lowest again. DFT relaxed 4 of the proposed structures.", "reaction": "SiH4(g) + HI(g) → SiH2I* + 1.5 H2(g)", "its_energy_eV": {"covered": {"rev-vdW-DF2": -0.98, "r²SCAN+rVV10": -1.14, "optB88-vdW": -1.0, "RPBE": 0.34, "range": "1.48 eV, 171% of their mean size (0.16 eV without RPBE)", "signs": "differ, but only by RPBE's"}, "clean": {"rev-vdW-DF2": -1.57, "r²SCAN+rVV10": -1.69, "optB88-vdW": -1.63, "RPBE": -0.93}}, "rise_from_the_clean_face_eV": {"rev-vdW-DF2": 0.59, "r²SCAN+rVV10": 0.54, "optB88-vdW": 0.63, "RPBE": 1.27, "range": "0.73 eV, 96% of their mean size (0.09 eV without RPBE)", "signs": "agree"}, "in_rev-vdW-DF2": {"bonded": "Si to 1 Si; I to 1 Si", "bonded_on_the_clean_face": "Si to 1 Si", "bonds_to_the_slab_Å": {"Si1–Si(s)": [2.38], "I4–Si(s)": [2.98]}, "own_bonds_Å": {"Si1–H2": 1.48, "Si1–H3": 1.48, "Si1–I4": 2.55}, "bader_charge_e": 0.07, "bader_charges_e": {"Si1": 1.7, "H2": -0.63, "H3": -0.63, "I4": -0.38}, "work_function_eV": {"the_layer_alone": 5.1, "with_it": 4.87}, "wavenumbers_cm-1": "45 69 73 170 242 297 390 561 640 839 2175 2208", "to_the_nearest_spectators_Å": ["H3–I(l) 2.91", "H2–I(l) 2.94", "I4–I(l) 3.74"], "structure_Å": "Si1 0.00 0.00 2.32; H2 -1.28 -0.19 3.04; H3 0.84 1.04 2.97; I4 1.29 -2.15 2.80; Si(s) -0.23 0.31 -0.03; Si(s) 1.68 -2.94 -0.05; I(l) 1.73 3.75 2.45; I(l) -4.11 0.35 2.44; I(l) 3.77 0.62 2.41"}, "run_times": ["a search for a fragment's layers with the learned potential PET-MAD (119 atoms): 1,634 s on 16 vCPUs (AMD EPYC).", "anneals by molecular dynamics, and relaxations with a learned potential, and not DFT (115 atoms): 102 s on one shared H100.", "relaxations with a learned potential, and not DFT, 2 runs (115 to 119 atoms): 1 s each on one shared H100.", "rev-vdW-DF2 relaxation of a slab in our DFT code, 8 runs (115 to 119 atoms): 81 to 231 s each on 16 vCPUs (AMD EPYC, Intel Xeon).", "rev-vdW-DF2 single point on a slab in our DFT code, with a search for lower electronic states, 3 runs (115 to 119 atoms): 27 to 1,283 s each on 16 vCPUs (AMD EPYC, Intel Xeon).", "a search for a fragment's poses with the learned potential PET-MAD (112 atoms): 158 s on 16 vCPUs (AMD EPYC).", "a search for a fragment's poses among spectators with the learned potential PET-MAD (119 atoms): 589 s on 16 vCPUs (Intel Xeon).", "r²SCAN+rVV10 single point on a slab in our DFT code, with a search for lower electronic states, 2 runs (115 to 119 atoms): 217 to 549 s each on 16 vCPUs (AMD EPYC, Intel Xeon).", "optB88-vdW single point on a slab in our DFT code, with a search for lower electronic states, 2 runs (115 to 119 atoms): 66 to 91 s each on 16 vCPUs (AMD EPYC).", "RPBE single point on a slab in our DFT code, with a search for lower electronic states, 2 runs (115 to 119 atoms): 80 to 183 s each on 16 vCPUs (AMD EPYC, Intel Xeon).", "rev-vdW-DF2 force constants of an adsorbate by finite differences in our DFT code (119 atoms): 351 s on 16 vCPUs (AMD EPYC)."]}